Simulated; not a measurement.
{"formula": "NaSn2(PO4)3", "space_group": "R-3c", "property": "doping limits", "method": {"name": "r²SCAN supercells of the charged native defects, at one k-point, corrected for their size, and set against HSE06's band edges", "program": "VASP 6.6.1, with our DFT code for the band edges and the permittivity, and pydefect 0.10.1 for the correction", "known_error": "Where two crystals' limits differed by 0.75 eV or more, the one with the lower value had reached the higher measured carrier density in 26 of 26 p-type pairs, mostly against three oxides, and 36 of 47 n-type ones, and in wide gaps the limits can be too hopeful by 0.7 eV or more."}, "notes": ["The limits are from vacancies of Na, Sn, P and O; the vacancy of a whole PO₄ ion; interstitial Na, Sn, P and O; the antisites O on Na, O on P, O on Sn, Na on O, P on O, P on Na, P on Sn, Sn on O, Sn on Na, Na on Sn and Sn on P. Net charges are in brackets, with any spin. With its electrons paired, each is taken at its usual charges, or, if it has none, at growing charges of both signs, up to one that is too great for it, and beyond 4 only as far as its ions' full charges lead. Unpaired electrons are tried where one of those states has a level for them. A listed state needn't be the defect's stable one anywhere in the gap, and at a high charge may include carriers that the host traps beside it. No molecular ion was calculated as an interstitial. The supercell has 108 atoms, and its images lie 8.9 Å apart. There, at one mean-value k-point, away from Γ, VASP relaxed 145 defect structures with PBEsol, and then, with r²SCAN, each defect's best at each charge that it held. A relaxation stops, often at its first step in the second functional, once it is predicted to gain under 4 meV more in the first or 8 meV in the second, and that gain is counted. One that runs out of steps may have up to 50 meV left. The size correction (after Kumagai and Oba) uses a static permittivity of 6.2 to 6.7 by axis.", "A limit is the Fermi level at which the first of these native defects costs nothing, and says nothing of whether a dopant dissolves or is shallow.", "The remaining notes are on the crystal's structure and ground state.", "The gap in r²SCAN is typically 20 to 30% too narrow, by our tests."], "caution": "Some of these results are doubtful; see the notes after them.", "structure": {"cell": {"a": 8.673, "c": 22.231}, "sites": [["Na", "6b", 0, 0, 0], ["Sn", "12c", 0, 0, 0.1452], ["P", "18e", 0.2926, 0, 0.25], ["O", "36f", 0.0182, 0.2053, 0.1929], ["O", "36f", 0.0222, 0.1887, 0.9146]], "relaxed_in": "r²SCAN", "starting_structure": "a calculated one from the Materials Project"}, "values": {"host_band_gap_eV": 5.36, "p_type_limit_above_valence_band_eV": 1.36, "n_type_limit_below_conduction_band_eV": 0.73, "growth_for_these_limits": "the best for each doping", "are_only_lower_bounds": true}, "ground_state": {"method": "r²SCAN", "program": "our DFT code", "energy_above_hull_meV_per_atom": 0, "magnetic_order": "none"}, "notes_on_the_results": {"notes": ["Aligned by the mean electrostatic potential, HSE06's valence-band top lies 0.88 eV below r²SCAN's, and its conduction-band bottom 0.28 eV above r²SCAN's, whose gap is 4.20 eV with the supercell's settings. These values leave out spin–orbit coupling, which hardly changes the ground state's gap. The chemical potentials are bounded by the crystal's competing phases, calculated in our DFT code with r²SCAN at 0 K, and by O₂ at 1000 K and 1 bar, with free energies from CODATA and the NIST-JANAF tables. Any lower form of its own formula is ignored.", "p-type limit: 1.36 eV, counted from the valence-band top into the gap. With the Fermi level there, interstitial Na (+) costs nothing. This is in the growth that favours p-type doping most, with chemical potentials, counted from the elements at 0 K, of −3.90 eV for Na, −3.41 eV for Sn, −5.64 eV for P and −1.10 eV for O, in equilibrium with O₂ gas at 1000 K and 1 bar, solid SnO₂ from the Materials Project and solid SnP₂O₇ from the Materials Project.", "In that growth, with the Fermi level at the valence-band top, the formation energies, in the order in which the donors would pin it, are −1.36 eV for interstitial Na (+), −1.21 eV for Sn on Na (2+, spin 1/2), −1.79 eV for Sn on Na (3+), −1.14 eV for the O vacancy (2+), −0.48 eV for Sn on Na (+), −1.85 eV for interstitial Sn (4+), −1.16 eV for interstitial Sn (3+, spin 1/2), −0.96 eV for the PO₄ vacancy (3+), −0.53 eV for interstitial Sn (2+), −0.80 eV for Sn on O (4+), −0.49 eV for Na on O (3+), 1.20 eV for Sn on O (3+, spin 1/2), 0.94 eV for Na on O (2+, spin 1/2), 1.63 eV for interstitial P (3+), 1.53 eV for the PO₄ vacancy (2+, spin 1/2), 2.31 eV for P on Na (2+), 2.85 eV for Sn on O (2+), 4.43 eV for P on O (3+), 3.62 eV for interstitial P (2+, spin 1/2), 2.03 eV for P on Sn (+), 2.09 eV for Na on O (+), 2.19 eV for the O vacancy (+, spin 1/2), 6.45 eV for P on O (2+, spin 1/2), 3.88 eV for interstitial Sn (+, spin 1/2), 4.23 eV for O on Na (+), 5.50 eV for P on Na (+, spin 1/2), 5.82 eV for Sn on O (+, spin 1/2), 7.29 eV for P on O (+), 8.55 eV for O on P (+) and 9.81 eV for O on Sn (+, spin 3/2). For a lower form of Na on O (3+), P on O (5+), a lower form of Sn on O (2+) and Sn on O (6+) there is only a rough estimate from PBEsol, by which each would pin the Fermi level later. Interstitial Na (+) has 8 O at 2.38 to 2.70 Å and 2 P at 2.90 Å.", "n-type limit: 0.73 eV, counted from the conduction-band bottom into the gap. With the Fermi level there, the Na vacancy (−) costs nothing. This is in the growth that favours n-type doping most, with chemical potentials, counted from the elements at 0 K, of −2.26 eV for Na, −0.28 eV for Sn, −1.24 eV for P and −2.86 eV for O, in equilibrium with solid Na₂Sn(PO₄)₂ (structure by analogy), solid Na₅P₃O₁₀ from the Materials Project and solid NaSn₄(PO₄)₃ from the Materials Project. The limit depends on how stable solid Na₂Sn(PO₄)₂ really is, for which only a predicted structure was used.", "In that growth, with the Fermi level at the conduction-band bottom, the formation energies, in the order in which the acceptors would pin it, are −0.73 eV for the Na vacancy (−), −1.01 eV for Na on Sn (3−), 1.08 eV for the Sn vacancy (4−), 0.81 eV for O on Na (3−), 1.32 eV for interstitial O (2−), 2.47 eV for the Sn vacancy (3−, spin 1/2), 1.91 eV for Na on Sn (2−, spin 1/2), 2.82 eV for O on Na (2−, spin 1/2), 7.30 eV for the P vacancy (5−), 5.95 eV for O on Sn (4−), 3.11 eV for Sn on O (2−), 1.57 eV for Na on O (−), 7.14 eV for the P vacancy (4−, spin 1/2), 2.09 eV for P on O (−), 2.15 eV for Sn on P (−), 6.62 eV for O on Sn (3−, spin 1/2), 3.25 eV for interstitial O (−, spin 1/2), 3.37 eV for Sn on O (−, spin 1/2), 10.70 eV for O on P (3−), 8.99 eV for O on Sn (2−), 5.06 eV for O on Na (−), 11.48 eV for O on P (2−, spin 1/2), 12.03 eV for O on Sn (−, spin 1/2) and 14.19 eV for O on P (−). Where a defect costs more at a greater charge, by these energies it never takes that charge with the Fermi level in the gap. For Na on O (3−), P on O (3−), a lower form of Sn on O (2−), Sn on O (4−) and Sn on P (3−) there is only a rough estimate from PBEsol, by which each would pin the Fermi level later. Around the Na vacancy (−), its 6 nearest O (at first 2.45 Å away) move about 0.1 Å outwards.", "HSE06 often falls short in a gap this wide. DD-RSH-CAM, a hybrid whose exact exchange follows the crystal's screening in r²SCAN, puts the band edges 8.3 eV apart, by our DFT code and without spin–orbit coupling. In oxides that is often 0.5 eV or more too wide. With its edges in place of HSE06's, the same defects would give a p-type limit of 3.34 eV and an n-type limit of 1.65 eV. That can't be trusted across so large a difference, but the limits from HSE06 are probably too hopeful.", "Interstitial P (5+), interstitial P (4+), O on Na (3+), O on Na (2+), O on P (3+), O on Sn (2+), P on O (7+), P on O (6+), P on Na (4+) and P on Na (3+) are left out, since each doesn't hold that charge here, and takes electrons from the valence band or from distant atoms. O on P (5−) and O on Sn (6−) are left out, since each doesn't hold that charge here, and gives electrons to the conduction band or to distant atoms. O on P (2+) is left out, since it gave no energy, so a limit may in truth lie deeper in the gap. Whether a defect holds a charge was tested only in PBEsol or r²SCAN, so a state that is left out might be held with the Fermi level between r²SCAN's band edge and HSE06's. One of the runs for each of O on Na (3−), O on Sn (4−) and O on Sn (6−) gave no usable energy, so a cheaper form may have been missed.", "Another form of this crystal is 1 meV per atom lower, so this one may be unstable to a distortion that this supercell can't hold."]}, "run_times": {"this_property": ["Our DFT code, r²SCAN single point (36 atoms, 25 k-points): 17 s on 4 vCPUs (Intel Xeon).", "Our DFT code, HSE06 single point (36 atoms, 16 k-points): 93 s on 16 vCPUs (Intel Xeon).", "Our DFT code, r²SCAN single point with band energies (36 atoms, 50 k-points, bands at 4 k-points): 30 s on 16 vCPUs (Intel Xeon).", "Our DFT code, r²SCAN DFPT Γ-point phonons, permittivity and Born charges with their ground state (36 atoms, 25 k-points, further k-points of its own for the field's response): 47 s on 16 vCPUs (AMD EPYC).", "pydefect, finite-size charge corrections, 196 runs: 2 to 5 s each on 4 vCPUs, summing to 8.6 min.", "Our DFT code, r²SCAN DFPT permittivity and Born charges with their ground state (36 atoms, 25 k-points, further k-points of its own for the field's response): 22 s on 16 vCPUs (AMD EPYC).", "Our DFT code, RPA@r²SCAN dielectric matrix at one q-point with its ground state (36 atoms, 1 k-point, 2,014 empty bands, 150 eV screening cutoff): 66 s on 16 vCPUs (AMD EPYC).", "Our DFT code, DD-RSH-CAM single point (36 atoms, 16 k-points): 63 s on 16 vCPUs (Intel Xeon).", "Its runs, timed or not, include those on the perfect crystal, and any on an element, but not those behind its hull of competing phases."]}}